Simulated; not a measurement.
{"formula": "NiPt2Se4", "space_group": "Fd-3m", "property": "Bader charges", "method": {"name": "r²SCAN, with Bader's analysis of the density", "program": "our DFT code", "known_error": "In our tests on over 100 crystals, our DFT code's and VASP's mean charges of an element differed by 0.01 e in the median, and by about 0.3 e at most, in perchlorates, where our DFT code's match a calculation with all the electrons."}, "notes": ["A Bader charge is not an oxidation state: in a salt it's usually smaller, and in an alloy it also counts how the atoms share the space.", "Our own script averages the atoms' charges, and gives any maximum of the density on a bond between two like atoms of a non-metal or metalloid to those atoms.", "Electrons between the atoms, as in an electride, count as an atom's unless the density has a maximum there.", "The values leave out spin–orbit coupling."], "values": {"mean_charges_e": {"Ni": 0.33, "Pt": 0.18, "Se": -0.17}, "mean_basin_volumes_Å3": {"Ni": 15.2, "Pt": 17.5, "Se": 21.8}}, "structure": {"origin_choice": 2, "cell": {"a": 10.324}, "sites": [["Ni", "8a", 0.125, 0.125, 0.125], ["Pt", "16d", 0.5, 0.5, 0.5], ["Se", "32e", 0.2553, 0.2553, 0.2553]], "relaxed_in": "r²SCAN", "starting_structure": "a calculated one from the Alexandria database"}, "ground_state": {"method": "r²SCAN", "program": "our DFT code", "energy_above_hull_meV_per_atom": 36, "magnetic_order": "none"}, "run_times": {"this_property": ["Our DFT code, r²SCAN single point with Bader charges (14 atoms, 7×7×7 k-mesh): 17 s on 4 vCPUs (AMD EPYC)."]}}